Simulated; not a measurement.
{"formula": "Be2MnBr6", "space_group": "Ibam", "property": "band gap", "method": {"name": "HSE06, without phonons or spin–orbit coupling", "program": "dft"}, "notes": ["HSE06's band edges were sought on its k-mesh, at points where the ground state's bands lie at or near their edges, and where its own levels pointed to a narrower gap. So a place that symmetry doesn't fix is usually taken from those bands, and is only rough.", "Excitations within a partly filled d shell can absorb light far below this gap.", "Coordinates of k are in the reciprocal axes of the conventional cell.", "The remaining notes are on the crystal's structure and ground state.", "r²SCAN+U+rVV10 can choose the wrong magnetic order, or give one to a crystal that really has none."], "structure": {"cell": {"a": 6.128, "b": 13.4, "c": 12.166}, "sites": [["Be", "8j", 0.1448, 0.1775, 0], ["Mn", "4a", 0, 0, 0.25], ["Br", "8j", 0.2151, 0.8304, 0], ["Br", "16k", 0.2278, 0.394, 0.3524]], "relaxed_in": "r²SCAN+U+rVV10 (U = 1.7 eV on Mn)", "starting_structure": "a calculated one from the Alexandria database"}, "values": {"band_gap_eV": 5.16, "gap_type": "indirect", "valence_top_at": "near k = (0.52, 0, 0.02)", "conduction_bottom_at": "zone-boundary point k = (0, 1, 0)", "least_direct_gap_eV": 5.24, "least_direct_gap_at": "near k = (0.55, 0, 0)", "sizes_of_the_largest_moments_within_atomic_spheres_μB": {"Mn": 4.45}}, "ground_state": {"method": "r²SCAN+U+rVV10", "program": "dft", "energy_above_hull_meV_per_atom": 52, "band_gap_eV": 4.37, "magnetic_order": "antiferromagnetic"}, "notes_on_the_results": {"on_the_method": {"known_error": "We have no test on such salts of divalent manganese, and in our tests on ten ionic halides without moments, to which it gave 4 to 6 eV, HSE06 was 1.1 to 2.6 eV narrower than the measured band gap."}}, "run_times": {"this_property": ["HSE06 single point with band energies (18 atoms, 12 k-points, bands at 5 k-points, spin-polarised): 35 s on 16 vCPUs (AMD EPYC)."]}}